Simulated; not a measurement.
{"formula": "LiAg2AlF6", "space_group": "Fm-3m", "property": "band gap", "method": {"name": "HSE06, without phonons or spin–orbit coupling, but for the values that name the coupling", "program": "dft"}, "notes": ["The change that spin–orbit coupling makes to the gap is from HSE06 made self-consistent with it."], "structure": {"cell": {"a": 7.623}, "sites": [["Li", "4a", 0, 0, 0], ["Ag", "8c", 0.25, 0.25, 0.25], ["Al", "4b", 0.5, 0.5, 0.5], ["F", "24e", 0.2627, 0, 0]], "relaxed_in": "r²SCAN", "starting_structure": "a calculated one from the Open Quantum Materials Database"}, "values": {"band_gap_eV": 4.35, "gap_type": "indirect", "valence_top_at": "X", "conduction_bottom_at": "Γ", "least_direct_gap_eV": 4.85, "least_direct_gap_at": "Γ", "band_gap_with_spin_orbit_eV": 4.17, "least_direct_gap_with_spin_orbit_eV": 4.69}, "ground_state": {"method": "r²SCAN", "program": "dft", "energy_above_hull_meV_per_atom": 0, "band_gap_eV": 2.81, "magnetic_order": "none"}, "notes_on_the_results": {"on_the_method": {"known_error": "In our tests on ten ionic halides to which it gave 4 to 6 eV, HSE06 was 1.1 to 2.6 eV narrower than the measured band gap."}}, "run_times": {"this_property": ["HSE06 single point with band energies (10 atoms, 5×5×5 k-mesh, bands at 3 k-points): 10 s on 16 vCPUs (AMD EPYC).", "r²SCAN+SOC single point with band energies (10 atoms, 4×4×4 k-mesh, with a search for the band edges over many further k-points): 4 s on 16 vCPUs (AMD EPYC).", "HSE06+SOC single point with band energies (10 atoms, 5×5×5 k-mesh, bands at 1 k-point): 46 s on 16 vCPUs (Intel Xeon).", "Together these used 16 vCPU-minutes."]}}